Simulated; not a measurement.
{"formula": "CePd2Ge2", "space_group": "I4/mmm", "property": "electric field gradients and quadrupole couplings", "method": {"name": "r²SCAN", "program": "our DFT code", "known_error": "In our tests on 74 crystals, none a known magnet or with a U, 83 quadrupole couplings lay typically 10% from the measured ones, but small ones can be far off, and in four salts with nearly degenerate d orbitals Fe's Mössbauer splittings were mostly 1.6 to 3 times too large."}, "notes": ["The gradients are for atoms at rest. Vzz is the tensor's principal value of largest size. A coupling is the size of eQVzz/h, for the isotope's tabulated quadrupole moment Q (Stone, IAEA, INDC(NDS)-0833, 2021).", "Spin–orbit coupling is left out, which can move the gradients at and beside Ce. In our tests it moved some heavy elements' by next to nothing, and Bi's in Bi₂Se₃ by over half.", "The gradient at Pd is what is left of large parts that cancel. In our repeats of gradients over 0.3 × 10²¹ V/m² that passed our other checks, our DFT code's and VASP's sizes differed by over a quarter at 3 of 36 sites of Pd and 12 of 55 of Pt.", "The gradients are those of the magnetic state, whose order, uneven filling of the orbitals or slight distortion can give a site a gradient or an asymmetry that the structure's symmetry forbids. Where it makes a site's atoms differ, the largest is given. An NQR line leaves out the hyperfine field of that order, which would split it.", "The remaining notes are on the crystal's structure and ground state.", "r²SCAN leaves the 4f electron of trivalent Ce at the Fermi level, which can make an insulator a metal. A partly filled 4f shell has several states in r²SCAN, and a calculation can end in one that is up to 0.1 eV per atom above the lowest.", "r²SCAN can give a metal moments that are too large, or that the real one lacks, and can choose the wrong order."], "caution": "Some of these results are doubtful; see the notes after them.", "structure": {"cell": {"a": 4.348, "c": 10.078}, "sites": [["Ce", "2a", 0, 0, 0], ["Pd", "4d", 0, 0.5, 0.25], ["Ge", "4e", 0, 0, 0.3775]], "relaxed_in": "r²SCAN", "starting_structure": "a calculated one from the Materials Project"}, "values": {"sites": {"Ce": {"Vzz_1e21_V_per_m2": null}, "Pd": {"Vzz_1e21_V_per_m2": 1.92, "asymmetry": 0.04, "isotope": "105Pd", "quadrupole_coupling_size_MHz": 30.6, "highest_NQR_line_MHz": 9.17}, "Ge": {"Vzz_1e21_V_per_m2": 5.72, "asymmetry": 0.02, "Vzz_axis": "along c (towards a neighbouring Ge)", "isotope": "73Ge", "quadrupole_coupling_size_MHz": 27.1, "highest_NQR_line_MHz": 4.52}}}, "ground_state": {"method": "r²SCAN", "program": "our DFT code", "energy_above_hull_meV_per_atom": 0, "magnetic_order": "antiferromagnetic"}, "notes_on_the_results": {"notes": ["In 10²¹ V/m², Vzz comes out as −0.46 (asymmetry 0.97) at Ce. That isn't given as a value, since the f shell may be partly filled, and this calculation can't be relied on for which of its orbitals are filled.", "By Löwdin's projections, Ge's p orbital along the axis of Vzz holds 0.88 electrons, and the two across it 1.05 each on average. These counts move charge from anions to cations, so they compare only between sites with like neighbours, and to about 0.03 electron. In our tests an imbalance of under 0.2 electron followed the gradient poorly.", "At Pd, a coarser mesh of k-points may change the gradient by up to a quarter, or by 0.04 × 10²¹ V/m² where it is small.", "Where the asymmetry is near 1, Vzz's sign and axis say little.", "The remaining notes are on the crystal's structure and ground state.", "Learned potentials relaxed some other structures of this formula and put them higher, and DFT didn't calculate them, so one may still be lower."]}, "run_times": {"this_property": ["Our DFT code, r²SCAN single point with electric field gradients, 2 runs (10 atoms, spin-polarised): 2.4 min (1,024 k-points) and 3.2 min (2,156 k-points) on 16 vCPUs (AMD EPYC).", "Our DFT code, r²SCAN single point (10 atoms, 480 k-points, spin-polarised): 58 s on 16 vCPUs (AMD EPYC).", "Together these used 1.8 vCPU-hours."]}}